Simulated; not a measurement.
{"formula": "SrAlIrO6", "space_group": "P312", "property": "Bader charges", "method": {"name": "r²SCAN, with Bader's analysis of the density", "program": "our DFT code", "known_error": "In our tests on over 100 crystals, our DFT code's and VASP's mean charges of an element differed by 0.01 e in the median, and by about 0.3 e at most, in perchlorates, where our DFT code's match a calculation with all the electrons."}, "notes": ["A Bader charge is not an oxidation state: in a salt it's usually smaller, and in an alloy it also counts how the atoms share the space.", "Our own script averages the atoms' charges, and gives any maximum of the density on a bond between two like atoms of a non-metal or metalloid to those atoms.", "Electrons between the atoms, as in an electride, count as an atom's unless the density has a maximum there.", "The values leave out spin–orbit coupling.", "The remaining notes are on the crystal's structure and ground state.", "Without a U, r²SCAN can turn an insulating oxide or halide with moments into a metal.", "The magnetic orders were compared without spin–orbit coupling, which is strong on Ir, and can change which is lowest.", "r²SCAN can give a metal moments that are too large, or that the real one lacks, and can choose the wrong order."], "caution": "The crystal's structure or ground state is in some doubt; see the notes after the results.", "values": {"mean_charges_e": {"Sr": 1.71, "Al": 2.58, "Ir": 2.42, "O": -1.12}, "mean_basin_volumes_Å3": {"Sr": 17.6, "Al": 3.1, "Ir": 10.2, "O": 14.6}}, "structure": {"cell": {"a": 5.034, "c": 5.405}, "sites": [["Sr", "1a", 0, 0, 0], ["Al", "1d", "1/3", "2/3", 0.5], ["Ir", "1f", "2/3", "1/3", 0.5], ["O", "6l", 0.0004, 0.3786, 0.6941]], "relaxed_in": "r²SCAN", "starting_structure": "a calculated one from the Alexandria database"}, "ground_state": {"method": "r²SCAN", "program": "our DFT code", "energy_above_hull_meV_per_atom": 65, "magnetic_order": "antiferromagnetic"}, "notes_on_the_results": {"notes": ["The remaining notes are on the crystal's structure and ground state.", "In its magnetic order, a distortion strains the crystal by up to 0.7% and shifts atoms by up to 0.02 Å, which is averaged out in the structure that is given."]}, "run_times": {"this_property": ["Our DFT code, r²SCAN single point with Bader charges (18 atoms, 360 k-points, spin-polarised): 65 s on 16 vCPUs (AMD EPYC)."]}}